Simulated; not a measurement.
{"material": "amorphous SiO₂/largely crystalline HfO₂ with an oxide layer of La, at 10.9×10¹⁴ cations/cm²", "family": "thinner and thicker dipole layers between amorphous silica and largely crystalline hafnia", "design": {"dopant": "La", "codopant": null, "share": 50, "cations": 12}, "added_cations_1e14_per_cm2": {"La": 10.88}, "method": "Learned potentials made this structure. NEP89 quenched the two films, and PET-MAD relaxed them, and then, with every mass set to 25 u, melted the middle of the stack at 5000 K, held it at 3200 K for 4.5 ps, cooled it to 1400 K in 9 ps and then to 100 K, and relaxed it. r²SCAN at 500 eV (PAW, Γ point, dipole correction) then relaxed it for up to 12 steps, towards 0.12 eV/Å. Atoms tagged 0 stayed where the potentials put them, and those tagged 2 moved as one body. The undoped stacks' and crystalline oxides' values were calculated beforehand in the DFT code, with the same PAW files. A threshold shift is the vacuum step of a blank, which is the same stack with a layer of HfO₂, less this stack's. The blank's layer has as many cations as this one. What HSE06 adds to the blank is taken from a blank with eight. No cell was tested for whether bonds still join the silica to the hafnia.", "check_against_measurements": "At this dose the method failed its check. With La, Al and Y, mean shifts from the blank were 0.37 V off, where predicting no shift gives 0.29, though the three came out in the measured order. From the stack with no layer, which wasn't the check's zero, they were 0.20 V off. The measured values were interpolated or scaled from other doses, and the other elements and quantities are unchecked at this one. Measured with La alone, in other stacks: −55 mV for each 10¹⁴/cm² (Suarez-Segovia et al., IEEE Electron Device Letters), and −0.35 V from a cap of unknown dose (Sato et al., VLSI Symposium 2008).", "limits": "There is no silicon channel, gate metal or fixed charge, and the layer was put at the interface by hand. The potentials have no explicit long-range electrostatics. PET-MAD's energies favour large dipoles more than r²SCAN's do, so it probably exaggerates differences between layers. The slab's free faces can set its gap. The melt's height is fixed by an assumed volume for each oxide, which the added thickness mostly repeats.", "note": "This is one small glass. Its step scatters from glass to glass by 0.6 to 1.2 V, depending on the layer, so only the mean of many is a prediction. A state's shares are as the DFT code divides it among the atoms, and another division would give other shares.", "zero_of_the_shifts": "The blank only adds HfO₂ to HfO₂, which should shift nothing, yet its vacuum step lies 0.41 ± 0.05 V from that of the stack with no layer, for an unknown cause. So the zero of these shifts is unsure by about that much, and those from the blank were mostly more negative than the measured ones.", "threshold_shift_of_all_cells_V": {"mean": -0.911, "standard_error": 0.063, "cells": 128, "mean_from_the_stack_with_no_layer": -0.501}, "r2SCAN": {"vacuum_step_hafnia_less_silica_eV": -0.523, "slab_gap_eV": 4.032, "highest_filled_state_shares": {"Si": 0.0, "O": 0.93, "Hf": 0.04, "La": 0.02}, "lowest_empty_state_shares": {"Si": 0.01, "O": 0.49, "Hf": 0.28, "La": 0.22}, "threshold_shift_V": -1.274, "largest_force_left_eV_per_angstrom": 0.07, "dopants": {"La": {"effective_coordination_number": 5.69, "oxygen_bond_angstrom": 2.434, "share_of_its_oxygens_on_Si": 0.38, "share_of_its_oxygens_on_Hf": 0.68}}, "Si_O_Si_bridges": 39, "oxygens_on_one_Si": 18, "O_O_bonds": 0}, "structure_from_the_learned_potentials": {"cell_angstrom": [10.5, 10.5, 31.0], "elements": "Si O Si O O O O Si Si Si O Si Si O O O O O Si O O O Si Si O O Si O O Si Si O Si O O O O O Si O O Si O O O O O Si Si O O O O Si Si O O O O O O Si Si O O O O Si O Si O O O Hf Hf O Hf Hf O Hf Hf O O O O O O O O O Hf Hf Hf O O O O O O O Hf Hf Hf Hf O O O O Hf O O O Hf O O Hf O O O O O Hf O O O O O Hf O O O O Hf O Hf Hf Hf Hf O O O O O Hf O O La La O O La La O O La O O O O La O O O La O La O O La La O O La La", "tags": "111110010000110110011101010101100001001110000101001011000001110010111011222111211211211111222111121211121212111112122212112122121112111112111221111111111111111111111111111111", "positions_angstrom": [[6.128, 6.093, 9.509], [3.401, 4.349, 13.511], [1.17, 3.634, 10.566], [3.348, 10.43, 13.898], [7.091, 0.292, 9.582], [4.228, 0.771, 5.992], [3.615, 0.023, 8.346], [0.544, 6.633, 10.095], [8.544, 1.323, 6.108], [1.654, 8.799, 6.612], [7.317, 7.693, 6.089], [6.32, 3.353, 6.144], [6.698, 2.746, 11.778], [0.673, 5.14, 10.845], [10.498, 6.438, 8.533], [4.753, 7.044, 9.281], [9.426, 5.38, 13.897], [3.289, 8.769, 6.443], [4.272, 9.977, 6.961], [6.352, 1.168, 11.9], [0.35, 0.407, 12.398], [7.749, 3.072, 12.925], [1.027, 1.058, 5.823], [5.971, 3.066, 9.165], [3.034, 5.487, 8.009], [5.315, 3.645, 12.027], [7.544, 6.204, 6.732], [7.219, 3.091, 10.254], [8.376, 9.32, 7.972], [5.768, 0.573, 10.464], [0.012, 4.519, 14.711], [3.107, 3.1, 7.118], [0.102, 6.146, 6.953], [7.594, 2.522, 5.559], [7.888, 10.376, 5.692], [0.067, 2.518, 10.931], [9.104, 5.886, 6.425], [1.35, 9.315, 8.154], [2.48, 9.216, 14.56], [9.67, 0.193, 10.003], [10.331, 7.532, 11.186], [2.081, 4.222, 7.653], [1.308, 1.248, 7.429], [0.946, 4.78, 6.646], [2.177, 1.953, 5.045], [0.983, 9.642, 14.887], [8.712, 1.345, 7.752], [3.771, 4.18, 11.928], [7.343, 9.203, 6.692], [6.665, 4.953, 6.151], [8.699, 9.422, 13.878], [1.139, 9.95, 5.565], [6.546, 6.428, 11.016], [3.362, 6.212, 9.434], [8.544, 0.18, 8.876], [5.803, 9.532, 7.084], [6.145, 2.661, 7.622], [0.892, 7.412, 6.304], [7.179, 6.339, 8.31], [0.344, 3.062, 14.083], [1.47, 3.588, 8.993], [0.34, 0.891, 10.885], [2.012, 0.276, 8.54], [4.918, 3.121, 5.307], [5.019, 1.904, 9.806], [10.025, 1.533, 5.463], [1.727, 0.684, 10.061], [7.377, 8.822, 14.588], [5.466, 4.602, 9.227], [3.613, 2.255, 5.818], [2.122, 7.141, 9.875], [2.546, 3.224, 11.414], [2.096, 9.786, 24.106], [9.102, 8.114, 25.236], [0.363, 5.678, 23.628], [9.994, 6.128, 18.955], [9.134, 2.79, 23.027], [10.162, 2.513, 17.464], [9.112, 4.688, 24.134], [3.355, 10.499, 21.238], [5.405, 8.007, 21.506], [7.353, 6.869, 25.364], [5.365, 7.838, 17.745], [7.363, 1.245, 22.833], [5.6, 1.722, 24.811], [1.744, 8.444, 17.86], [5.415, 10.205, 21.269], [4.608, 3.488, 18.138], [6.816, 8.647, 20.069], [6.824, 5.188, 19.067], [3.843, 0.387, 24.643], [7.344, 0.386, 24.655], [5.6, 8.123, 25.23], [1.441, 9.47, 20.986], [3.858, 3.742, 22.54], [2.495, 7.807, 13.704], [2.049, 1.74, 21.033], [3.855, 9.309, 25.946], [3.5, 8.926, 15.828], [9.103, 1.718, 24.827], [3.332, 6.088, 14.628], [6.757, 9.283, 18.095], [0.115, 0.621, 20.772], [3.863, 5.681, 23.627], [4.019, 6.303, 21.665], [2.102, 1.722, 24.809], [7.007, 6.544, 21.704], [2.091, 7.215, 23.43], [7.653, 3.75, 20.212], [3.853, 1.267, 22.809], [5.006, 10.45, 17.292], [7.629, 7.27, 14.883], [2.155, 2.752, 23.002], [5.613, 4.695, 24.124], [0.535, 6.475, 21.675], [0.342, 0.384, 24.654], [5.593, 7.214, 23.424], [3.852, 6.867, 25.367], [2.161, 5.932, 19.741], [0.348, 9.304, 25.955], [6.146, 2.43, 20.83], [3.637, 9.007, 18.045], [7.342, 9.307, 25.955], [9.007, 9.953, 20.952], [2.112, 4.692, 24.125], [0.353, 6.863, 25.373], [7.36, 3.795, 22.567], [7.368, 5.679, 23.626], [0.482, 3.824, 22.352], [9.032, 4.895, 21.002], [9.336, 1.266, 16.133], [5.602, 9.787, 24.094], [5.036, 10.313, 15.269], [8.994, 2.124, 20.974], [0.41, 4.898, 20.285], [7.202, 0.519, 20.807], [5.618, 2.788, 22.982], [2.099, 8.118, 25.235], [1.665, 2.115, 16.559], [3.648, 5.484, 10.95], [0.258, 1.285, 22.817], [9.106, 7.211, 23.428], [9.096, 9.782, 24.109], [2.319, 7.487, 21.285], [3.911, 8.031, 19.851], [3.639, 8.804, 22.254], [2.793, 2.245, 18.617], [2.528, 2.171, 14.48], [7.172, 0.642, 18.801], [3.527, 5.918, 16.552], [4.623, 5.746, 18.829], [8.283, 6.033, 17.124], [5.019, 6.475, 13.719], [1.36, 5.45, 14.795], [6.368, 2.542, 17.112], [10.073, 4.32, 16.294], [8.474, 8.347, 17.96], [6.942, 4.464, 15.924], [8.471, 3.185, 18.392], [1.251, 6.151, 17.343], [0.183, 0.939, 18.766], [4.88, 9.816, 10.763], [0.894, 3.652, 18.785], [7.007, 5.218, 13.788], [4.903, 1.756, 15.221], [9.22, 1.284, 13.789], [6.003, 9.18, 13.755], [3.353, 0.112, 19.236], [4.845, 7.946, 11.895], [10.292, 7.636, 13.569], [7.032, 9.741, 15.922], [10.218, 7.336, 16.094], [8.837, 7.502, 20.791], [10.303, 9.506, 17.026]]}, "structure_after_r2SCAN": {"cell_angstrom": [10.5, 10.5, 31.0], "elements": "Si O Si O O O O Si Si Si O Si Si O O O O O Si O O O Si Si O O Si O O Si Si O Si O O O O O Si O O Si O O O O O Si Si O O O O Si Si O O O O O O Si Si O O O O Si O Si O O O Hf Hf O Hf Hf O Hf Hf O O O O O O O O O Hf Hf Hf O O O O O O O Hf Hf Hf Hf O O O O Hf O O O Hf O O Hf O O O O O Hf O O O O O Hf O O O O Hf O Hf Hf Hf Hf O O O O O Hf O O La La O O La La O O La O O O O La O O O La O La O O La La O O La La", "tags": "111110010000110110011101010101100001001110000101001011000001110010111011222111211211211111222111121211121212111112122212112122121112111112111221111111111111111111111111111111", "positions_angstrom": [[6.085, 6.147, 9.491], [3.248, 4.473, 13.451], [1.084, 3.697, 10.536], [3.19, 10.583, 13.58], [7.106, 0.356, 9.584], [4.228, 0.771, 5.992], [3.615, 0.023, 8.346], [0.53, 6.701, 10.071], [8.544, 1.323, 6.108], [1.654, 8.799, 6.612], [7.317, 7.693, 6.089], [6.32, 3.353, 6.144], [6.571, 2.839, 11.76], [0.645, 5.214, 10.826], [10.498, 6.438, 8.533], [4.712, 7.09, 9.223], [9.233, 5.653, 13.594], [3.289, 8.769, 6.443], [4.272, 9.977, 6.961], [6.298, 1.248, 11.875], [0.357, 0.589, 12.374], [7.584, 3.233, 12.913], [1.027, 1.058, 5.823], [5.936, 3.129, 9.144], [3.034, 5.487, 8.009], [5.176, 3.701, 11.968], [7.544, 6.204, 6.732], [7.154, 3.175, 10.256], [8.376, 9.32, 7.972], [5.762, 0.648, 10.421], [-0.201, 4.79, 14.433], [3.107, 3.1, 7.118], [0.102, 6.146, 6.953], [7.594, 2.522, 5.559], [7.888, 10.376, 5.692], [-0.039, 2.575, 10.797], [9.104, 5.886, 6.425], [1.35, 9.315, 8.154], [2.312, 9.444, 14.345], [9.682, 0.179, 9.986], [10.286, 7.653, 11.076], [2.081, 4.222, 7.653], [1.308, 1.248, 7.429], [0.946, 4.78, 6.646], [2.177, 1.953, 5.045], [0.851, 9.94, 14.743], [8.712, 1.345, 7.752], [3.645, 4.24, 11.896], [7.343, 9.203, 6.692], [6.665, 4.953, 6.151], [8.486, 9.655, 13.594], [1.139, 9.95, 5.565], [6.438, 6.492, 11.008], [3.33, 6.25, 9.397], [8.544, 0.18, 8.876], [5.803, 9.532, 7.084], [6.145, 2.661, 7.622], [0.892, 7.412, 6.304], [7.179, 6.339, 8.31], [0.14, 3.342, 13.806], [1.457, 3.612, 8.983], [0.32, 0.964, 10.836], [2.012, 0.276, 8.54], [4.918, 3.121, 5.307], [4.988, 1.962, 9.766], [10.025, 1.533, 5.463], [1.721, 0.72, 10.046], [7.17, 9.067, 14.324], [5.427, 4.66, 9.168], [3.613, 2.255, 5.818], [2.114, 7.21, 9.846], [2.43, 3.25, 11.415], [1.839, 10.22, 23.816], [8.845, 8.549, 24.947], [0.106, 6.112, 23.338], [9.736, 6.486, 18.701], [8.869, 3.222, 22.738], [9.885, 2.866, 17.221], [8.854, 5.123, 23.844], [3.108, 10.93, 20.953], [5.145, 8.446, 21.234], [7.096, 7.304, 25.074], [5.172, 8.188, 17.528], [7.111, 1.665, 22.54], [5.343, 2.157, 24.521], [1.546, 8.773, 17.629], [5.146, 10.654, 21.006], [4.372, 3.838, 17.9], [6.569, 9.136, 19.831], [6.607, 5.624, 18.817], [3.586, 0.821, 24.354], [7.087, 0.821, 24.365], [5.342, 8.557, 24.94], [1.186, 9.883, 20.707], [3.604, 4.177, 22.255], [2.301, 8.013, 13.531], [1.795, 2.168, 20.745], [3.597, 9.743, 25.657], [3.332, 9.216, 15.612], [8.846, 2.153, 24.537], [3.116, 6.272, 14.461], [6.549, 9.652, 17.838], [-0.142, 1.023, 20.523], [3.606, 6.116, 23.337], [3.759, 6.733, 21.393], [1.844, 2.157, 24.519], [6.736, 6.964, 21.414], [1.834, 7.65, 23.14], [7.411, 4.149, 19.935], [3.59, 1.706, 22.525], [4.823, 10.789, 17.008], [7.431, 7.524, 14.653], [1.907, 3.182, 22.719], [5.356, 5.129, 23.834], [0.273, 6.899, 21.386], [0.084, 0.819, 24.364], [5.336, 7.649, 23.134], [3.595, 7.302, 25.077], [1.914, 6.295, 19.496], [0.091, 9.739, 25.665], [5.898, 2.855, 20.551], [3.43, 9.368, 17.796], [7.085, 9.742, 25.665], [8.765, 10.354, 20.7], [1.855, 5.127, 23.835], [0.096, 7.298, 25.084], [7.098, 4.217, 22.291], [7.11, 6.113, 23.336], [0.231, 4.247, 22.064], [8.779, 5.286, 20.758], [9.089, 1.565, 15.921], [5.344, 10.222, 23.805], [4.85, 10.572, 14.987], [8.745, 2.537, 20.686], [0.169, 5.282, 20.042], [6.956, 0.91, 20.521], [5.361, 3.214, 22.696], [1.841, 8.552, 24.945], [1.396, 2.424, 16.299], [3.567, 5.497, 10.876], [0.004, 1.72, 22.535], [8.848, 7.646, 23.139], [8.839, 10.216, 23.819], [2.054, 7.921, 21.007], [3.682, 8.426, 19.595], [3.377, 9.237, 21.974], [2.515, 2.637, 18.336], [2.24, 2.27, 14.202], [6.946, 1.034, 18.52], [3.278, 6.224, 16.374], [4.383, 6.103, 18.608], [8.006, 6.336, 16.877], [4.788, 6.666, 13.532], [1.129, 5.751, 14.531], [6.088, 2.857, 16.815], [9.828, 4.627, 16.006], [8.257, 8.699, 17.763], [6.698, 4.773, 15.658], [8.2, 3.584, 18.103], [0.988, 6.458, 17.112], [-0.069, 1.322, 18.52], [4.846, 9.904, 10.627], [0.619, 4.06, 18.494], [6.835, 5.491, 13.502], [4.66, 2.002, 14.906], [9.061, 1.479, 13.624], [5.783, 9.353, 13.504], [3.115, 0.501, 18.945], [4.513, 8.104, 11.765], [10.116, 7.884, 13.429], [6.843, 10.023, 15.637], [9.992, 7.669, 15.866], [8.571, 7.886, 20.461], [10.105, 9.834, 16.843]]}, "run_times": ["melt and quench of 2 cells with the learned potential PET-MAD, 64 runs (174 atoms): 2,395 to 6,739 s each on 4 vCPUs (AMD EPYC, Intel Xeon).", "r²SCAN relaxation, 128 runs (174 atoms): 139 to 1,175 s each on 16 vCPUs (AMD EPYC, Intel Xeon).", "HSE06 single point, 4 runs (174 atoms): 492 to 1,382 s each on 16 vCPUs (AMD EPYC, Intel Xeon)."]}